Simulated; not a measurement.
{"formula": "ZnSO4", "space_group": "I-4", "property": "band gap", "method": {"name": "HSE06, without phonons or spin–orbit coupling, but for the values that name the coupling", "program": "dft"}, "notes": ["Coordinates of k are in the reciprocal axes of the conventional cell."], "structure": {"cell": {"a": 4.9, "c": 7.466}, "sites": [["Zn", "2a", 0, 0, 0], ["S", "2c", 0, 0.5, 0.25], ["O", "8g", 0.149, 0.2999, 0.1385]], "relaxed_in": "r²SCAN", "starting_structure": "a calculated one from the Alexandria database"}, "values": {"band_gap_eV": 6.69, "gap_type": "indirect", "valence_top_at": "zone-boundary point k = (0.5, 0.5, 0)", "conduction_bottom_at": "Γ", "least_direct_gap_eV": 7.23, "least_direct_gap_at": "Γ", "band_gap_with_spin_orbit_eV": 6.69}, "ground_state": {"method": "r²SCAN", "program": "dft", "energy_above_hull_meV_per_atom": 15, "band_gap_eV": 5.33, "magnetic_order": "none"}, "notes_on_the_results": {"notes": ["Spin–orbit coupling doesn't change the gap in r²SCAN on this structure, and so is taken not to change HSE06's.", "The remaining notes are on the crystal's structure and ground state.", "The crystal lies 15 meV per atom above another structure of this formula, one built by analogy with a form of MgSO₄, in space group Cmcm.", "Another structure of this formula, a measured one (COD 9009831) in space group Pnma, lies 12 meV per atom below the crystal."], "on_the_method": {"known_error": "In our tests on 19 crystals other than halides to which it gave over 6 eV, HSE06 missed the measured gap, mostly an edge of absorption, by 0.65 eV on average, and was usually too narrow."}}, "run_times": {"this_property": ["HSE06 single point (6 atoms, 4×4×4 k-mesh): 7 s on 16 vCPUs (AMD EPYC).", "r²SCAN+SOC single point with band energies (6 atoms, 5×5×5 k-mesh, with a search for the band edges over many further k-points): 7 s on 16 vCPUs (AMD EPYC).", "Together these used 3.7 vCPU-minutes.", "Of these, the runs added for a study of the band edges with spin–orbit coupling (methods run: r²SCAN+SOC) used 1.9 vCPU-minutes.", "A calculation may also rest on runs that weren't added for it."]}}